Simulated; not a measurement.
{"step": "MoO2I2* → MoOI2* + O*", "covered_by": "Al*, 16 in the cell, or 14.3 a nm²", "face": "Mo(110)", "about": "Part of a network of reactions for the thermal atomic layer deposition of Mo on itself. The slab was cut from the crystal at rev-vdW-DF2's lattice (a = 3.149 Å), and is 6.7 Å thick, with its lowest 50% of atoms held. In rev-vdW-DF2's tests of this slab with Cl, CO and an adatom, a finer k-mesh than the energies' moved an energy of adsorption by up to 0.03 eV (1.5%), a wider cell (where the site was the same) by 0.02 eV (0.8%), and more held layers by 0.02 eV (0.9%), where the percentages are of those energies' mean size. ", "method": "Plane-wave PAW DFT in our DFT code. rev-vdW-DF2 made the structures and vibrations, from starts that learned potentials proposed, and r²SCAN+rVV10, optB88-vdW and RPBE are single points on those structures. optB88-vdW is close kin to rev-vdW-DF2, so their agreement shows little. RPBE has no dispersion, so it binds large fragments too weakly, to the slab and to each other. A star marks what is adsorbed. Energies are electronic, with no zero-point energy unless they say so. PET-MAD ran with D3 dispersion. The slab is Mo64, with its lowest 32 atoms held, in a cell of 1.12 nm² by 25 Å, with a dipole correction. Its k-mesh is 2×2 shifted for structures and 3×3 for energies, which are extrapolated from a Gaussian smearing of 0.2 eV. Each energy had a search for lower electronic states. rev-vdW-DF2's also tested for a magnet, and the other methods have spin only where it found one. In a bond or a structure the slab's atoms are marked (s) and the layer's (l), and z is from the slab's highest atom under the layer alone. Atoms count as bonded within 1.22 times the sum of their covalent radii plus 0.1 Å, and hollows of different stacking aren't told apart. Wavenumbers are with the slab held still, so by the reduced mass the stretch of a bond to one of its atoms is too low, by up to about half where that atom is much the lighter. The layer is held still too, so the stretch of a heavy atom's bond to one of its light atoms can be several times too low. The layer serves as the surface. Its atoms stay near their places in the lowest arrangement found in which all touch the slab, and none of the slab's moves by over about 1.8 Å. Each energy is taken against that layer alone. Whatever the equation names is added to the whole layer. Whether such a layer would form, or last at a process's temperature, isn't tested here. Each reactant and product is at its lowest found, in a cell of its own with the whole layer.", "the_layer_alone_in_rev-vdW-DF2": {"copies_by_their_bonds": {"Al to 3 Mo": 16}, "contacts_of_bonding_length_between_copies": {"Al–Al": 48}}, "search": "The learned potential PET-MAD began 18 scans and 40 guesses with the bonds half made, and refined the lowest. DFT tried 3 of its lowest paths, and a lower one may exist. Moves between sites are taken to be faster than the step.", "known_errors": ["Against 15 barriers of small molecules on Ru, Rh, Ir and NiAl, derived from measurements (three are those of functionals that match molecular beams, one of them RPBE), the mean absolute error was 0.41 eV (46% of the mean size) in rev-vdW-DF2, 0.50 (55%) in r²SCAN+rVV10, 0.35 (39%) in optB88-vdW and 0.16 (18%) in RPBE. On average rev-vdW-DF2 put the 7 from the gas 0.56 eV (77%) too low, the 5 splittings on the surface 0.29 eV (31%) too low and the 3 recombinations 0.28 eV (22%) too high. In rev-vdW-DF2, 29 differences between them of over 0.2 eV (0.87 on average) were 58% off, and 86% had the right sign. So rev-vdW-DF2 missed our pass mark (0.2 eV and 25%, with differences under 50% off and 85% right in sign). RPBE met it. Trends between faces are barely tested. No measured case had a halogen, a precursor or a large ligand, or was on Mo or a silicide.", "In all 26 whole reactions that were checked against tabulated enthalpies (of metal halides, carbonyls and RuO₄), all four methods put the way from the gaseous precursor to the film too far uphill, by a mean 1.6 to 1.9 eV a molecule (47% to 57% of the mean size). Their spread doesn't show this error, and how it's shared among the steps is unknown.", "That check is of clean faces. Among spectators only two values were checked, water's binding among O on Ru and CO's barrier to burning among O on Rh (with 0.44 of a layer, against the measured 0.5), and the mean absolute error was 0.18 eV (20% of the mean size) in rev-vdW-DF2, 0.33 (37%) in r²SCAN+rVV10, 0.18 (21%) in optB88-vdW and 0.27 (30%) in RPBE. These are too few for a pass.", "A lower arrangement may exist. A fragment that is no step's reactant has seldom had such a start.", "Of 161 random states and tops on covered faces, a search twice as long from another seed found one lower by over 0.1 eV for 29 (18%), by 1.12 eV at most, and only a higher one for 25. It found one for 1 of the 2 that had none.", "In 14 random cases with no spin in the narrower cells, VASP's r²SCAN+rVV10 gave the saddles' heights over their two ends within 0.008 eV of this program's on average (1.0% of their mean size), and 0.04 eV at worst."], "outcome": "The top is a saddle that was converged on DFT's forces, with a negative curvature along its mode. DFT relaxations from its two sides gave the structures before and after it. Those could stop at 0.05 eV/Å, so either may be a shelf and no true minimum.", "top_above_the_reactants_eV": {"covered": {"rev-vdW-DF2": 0.54, "r²SCAN+rVV10": 0.74, "optB88-vdW": 0.57, "RPBE": 0.42, "range": "0.32 eV, 56% of their mean size (0.20 eV without RPBE)"}, "clean": {"rev-vdW-DF2": 0.42, "r²SCAN+rVV10": 0.45, "optB88-vdW": 0.4, "RPBE": 0.38}}, "top_above_the_free_molecule_eV": {"covered": {"rev-vdW-DF2": -3.6, "r²SCAN+rVV10": -4.26, "optB88-vdW": -3.76, "RPBE": -1.95, "range": "2.31 eV, 68% of their mean size (0.66 eV without RPBE)", "signs": "agree"}, "clean": {"rev-vdW-DF2": -5.86, "r²SCAN+rVV10": -6.55, "optB88-vdW": -5.74, "RPBE": -3.64}}, "rise_of_the_top_from_the_clean_face_eV": {"rev-vdW-DF2": 2.26, "r²SCAN+rVV10": 2.29, "optB88-vdW": 1.98, "RPBE": 1.68, "range": "0.61 eV, 30% of their mean size (0.31 eV without RPBE)", "signs": "agree"}, "rates": {"about": "By transition-state theory, at kT/h over the highest in free energy of the top and the two sides, with no tunnelling, diffusion or count of equivalent paths. Where two fragments meet, a constant is per site, and is to be multiplied by both coverages. The adsorbate's atoms vibrate harmonically on a rigid slab, with imaginary modes and those under 50 cm⁻¹ raised to that, which understates the entropy of what is loosely bound. They leave out the layer's own vibrations and the entropy of its arrangements. The products apart have no energy here, so no rise to them is counted.", "°C": [200, 300, 400], "forward": {"rev-vdW-DF2_zero_point_change_to_the_top_eV": -0.02, "rev-vdW-DF2_prefactor_over_the_top_at_300_°C_per_s": "4.3e+12", "log10_rate_constant_per_s": {"rev-vdW-DF2": [7.0, 8.0, 8.7], "r²SCAN+rVV10": [4.9, 6.3, 7.2], "optB88-vdW": [6.8, 7.8, 8.5], "RPBE": [8.3, 9.1, 9.6], "range": [3.4, 2.8, 2.4], "range_without_RPBE": [2.1, 1.7, 1.5]}}, "from_the_gas": {"about": "Of an ideal gas that is trapped at every collision, and then either leaves or takes this step, on 15 sites a nm².", "collisions_per_site_and_s_at_10_Pa": [4100.0, 3800.0, 3500.0], "log10_chance_per_collision": {"rev-vdW-DF2": [0.0, 0.0, 0.0], "r²SCAN+rVV10": [0.0, 0.0, 0.0], "optB88-vdW": [0.0, 0.0, 0.0], "RPBE": [0.0, 0.0, 0.0], "range": [0.0, 0.0, 0.0], "range_without_RPBE": [0.0, 0.0, 0.0]}}}, "in_rev-vdW-DF2": {"apart": {"MoO2I2*": "Mo to 3 Al; I to 2 Al; I to 1 Al; O to 3 Al; O to 2 Al"}, "along_the_path": {"before": {"eV_against_the_top_on_the_structures_mesh": -0.46, "parting_Mo1–O4_Å": 2.41, "bonded": "Mo to 4 Al; I to 1 Al (×2); O to 3 Al; O to 2 Al"}, "top": {"eV_against_the_top_on_the_structures_mesh": 0.0, "parting_Mo1–O4_Å": 3.5, "bonded": "Mo to 3 Al; I to 1 Al; O to 4 Al; O to 2 Al"}, "after": {"eV_against_the_top_on_the_structures_mesh": -0.78, "parting_Mo1–O4_Å": 4.07, "bonded": "Mo to 4 Al; I to 1 Al; O to 3 Al; O to 2 Al"}}, "at_the_top": {"bonds_to_the_slab_Å": {"Mo1–Al(l)": [2.5, 2.66, 2.69], "I2–Al(l)": [2.78], "O4–Al(l)": [1.81, 1.84, 2.33, 2.38], "O5–Al(l)": [1.85, 1.94]}, "own_bonds_Å": {"Mo1–I2": 2.83, "Mo1–I3": 2.65, "Mo1–O5": 1.95}, "bader_charge_e": -4.34, "bader_charges_e": {"Mo1": -0.19, "I2": -0.52, "I3": -0.39, "O4": -1.75, "O5": -1.49}, "work_function_eV": {"the_layer_alone": 4.59, "with_it": 4.84}, "moment_of_the_cell_μB": 0.78, "wavenumbers_cm-1": "231i 13 28 35 71 81 99 158 167 229 264 309 392 552 605", "structure_Å": "Mo1 0.00 0.00 4.20; I2 -2.43 -1.32 4.82; I3 -0.58 1.65 6.20; O4 1.27 -2.99 2.88; O5 1.84 -0.34 3.64; Al(l) -1.17 1.00 2.23; Al(l) 1.58 1.02 2.28; Al(l) -0.51 -1.66 2.18; Al(l) -3.25 -1.72 2.19; Al(l) 3.16 -4.23 2.13; Al(l) 0.38 -4.38 2.13; Al(l) 2.32 -1.57 2.35"}}, "doubts": ["Some of these results are doubtful; see the notes after them."], "notes_on_the_results": {"doubts": ["On PET-MAD 35 of 112 starts of MoO2I2* broke up, so it may split as it lands. Its state is only the lowest that stayed whole.", "On PET-MAD 109 of 112 starts of MoO2I2* on the clean face broke up, so it may split as it lands. Its state is only the lowest that stayed whole."]}, "run_times": ["a search for a fragment's layers with the learned potential PET-MAD (82 atoms): 610 s on 16 vCPUs (AMD EPYC).", "anneals by molecular dynamics, and relaxations with a learned potential, and not DFT (80 atoms): 119 s on one shared H100.", "relaxations with a learned potential, and not DFT (80 atoms): 1 s on one shared H100.", "rev-vdW-DF2 relaxation of a slab in our DFT code, 3 runs (80 atoms): 33 to 54 s each on 16 vCPUs (AMD EPYC).", "rev-vdW-DF2 single point on a slab in our DFT code, with a search for lower electronic states, 4 runs (80 to 85 atoms): 21 to 856 s each on 16 vCPUs (AMD EPYC, Intel Xeon).", "a search for a fragment's poses with the learned potential PET-MAD (85 atoms): 959 s on 16 vCPUs (Intel Xeon).", "a search for a step's saddles with the learned potential PET-MAD (85 atoms): 543 s on 16 vCPUs (AMD EPYC).", "rev-vdW-DF2 search for a saddle and its ends in our DFT code, with the learned potential PET-MAD choosing the steps (85 atoms): 5,990 s on 16 vCPUs (Intel Xeon).", "r²SCAN+rVV10 single point on a slab in our DFT code, with a search for lower electronic states, 2 runs (80 to 85 atoms): 193 to 422 s each on 16 vCPUs (AMD EPYC).", "optB88-vdW single point on a slab in our DFT code, with a search for lower electronic states, 2 runs (80 to 85 atoms): 53 to 758 s each on 16 vCPUs (AMD EPYC, Intel Xeon).", "RPBE single point on a slab in our DFT code, with a search for lower electronic states, 2 runs (80 to 85 atoms): 50 to 303 s each on 16 vCPUs (AMD EPYC, Intel Xeon).", "rev-vdW-DF2 force constants of an adsorbate by finite differences in our DFT code (85 atoms): 2,953 s on 16 vCPUs (Intel Xeon)."]}